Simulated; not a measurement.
{"material": "amorphous SiO₂/largely crystalline HfO₂ with an oxide layer of 50% Tm and 50% Y", "family": "dipole layers between amorphous silica and largely crystalline hafnia", "design": {"dopant": "Y", "codopant": "Tm", "share": 50}, "added_cations_1e14_per_cm2": {"Tm": 3.63, "Y": 3.63}, "method": "Learned potentials made this structure. NEP89 quenched the two films, and PET-MAD relaxed them, and then, with every mass set to 25 u, melted the middle of the stack at 5000 K, held it at 3200 K for 4.5 ps, cooled it to 1400 K in 9 ps and then to 100 K, and relaxed it. r²SCAN in our DFT code at 500 eV (PAW, Γ point, dipole correction) then relaxed it for up to 12 steps, towards 0.12 eV/Å. Atoms tagged 0 stayed where the potentials put them, and those tagged 2 moved as one body. The undoped stacks' and crystalline oxides' values were calculated beforehand in our DFT code, with the same PAW files. A threshold shift is the vacuum step of a blank, which is the same stack with a layer of HfO₂, less this stack's. The learned potential is poor for open 4f shells, so it melted Lu in place of Tm, and only the DFT relaxation tells the two apart. There Tm is trivalent, with its 4f electrons held in the core, so their levels are left out of the gap.", "check_against_measurements": "This method missed its check: for six elements, differences between mean shifts were 0.32 V off, where 0.25 was allowed and predicting no change gives 0.44. That supports a large change's direction, and not its size. The other quantities are unchecked. No measured shift was compared for Tm. Measured with Y alone, in other stacks: −0.14 V for 0.1 nm of its oxide, and −0.22 V for 0.7 nm (Zheng et al., IEEE Transactions on Electron Devices, 2022).", "limits": "There is no silicon channel, gate metal or fixed charge, and the layer was put at the interface by hand. The potentials have no explicit long-range electrostatics. PET-MAD's energies favour large dipoles more than r²SCAN's do, so it probably exaggerates differences between layers. The slab's free faces can set its gap. The melt's height is fixed by an assumed volume for each oxide, which the added thickness mostly repeats.", "note": "This is one small glass. Its step scatters from glass to glass by 0.6 to 1.2 V, depending on the layer, so only the mean of many is a prediction. A state's shares are as our DFT code divides it among the atoms, and another division would give other shares.", "caution": "Some of these results are doubtful; see the notes after them.", "zero_of_the_shifts": "The blank only adds HfO₂ to HfO₂, which should shift nothing, yet its vacuum step lies 0.26 ± 0.05 V from that of the stack with no layer, for an unknown cause. So the zero of these shifts is unsure by about that much, and those from the blank were mostly more negative than the measured ones.", "threshold_shift_of_all_cells_V": {"mean": -0.305, "standard_error": 0.077, "cells": 127, "mean_from_the_stack_with_no_layer": -0.043}, "r2SCAN": {"vacuum_step_hafnia_less_silica_eV": -1.123, "slab_gap_eV": 4.206, "highest_filled_state_shares": {"Si": 0.01, "O": 0.95, "Hf": 0.02, "Y": 0.01, "Tm": 0.01}, "lowest_empty_state_shares": {"Si": 0.0, "O": 0.39, "Hf": 0.61, "Y": 0.0, "Tm": 0.0}, "threshold_shift_V": -0.478, "largest_force_left_eV_per_angstrom": 0.066, "dopants": {"Tm": {"effective_coordination_number": 5.45, "oxygen_bond_angstrom": 2.24, "share_of_its_oxygens_on_Si": 0.32, "share_of_its_oxygens_on_Hf": 0.68}, "Y": {"effective_coordination_number": 4.66, "oxygen_bond_angstrom": 2.242, "share_of_its_oxygens_on_Si": 0.7, "share_of_its_oxygens_on_Hf": 0.4}}, "Si_O_Si_bridges": 40, "oxygens_on_one_Si": 16, "O_O_bonds": 0}, "structure_from_the_learned_potentials": {"cell_angstrom": [10.5, 10.5, 29.0], "elements": "Si Si Si Si O Si O O O O O O O O Si O Si O O O O Si Si O Si O Si Si O Si O Si O O Si O O Si Si O Si O O O Si O Si O O O O O O O O Si O O O Si O O O O O O Si O O O Si O O O O Hf Hf Hf O O Hf O Hf O Hf O O Hf O O Hf Hf O O Hf Hf O O Hf Hf O O O O Hf O O Hf O Hf O O Hf O O O O O O O Hf O O O O Hf Hf O O O O O Hf Hf O O O O O O O O Hf Hf Y Tm O O O O O Y O Tm O Tm O Y Tm O O O O Y", "tags": "10110101010010101001100110010000001010010001110011011111001011010101111012222222211112211112212111111122111221212121221211121121221112221212222211111111111111111111", "positions_angstrom": [[2.262, 2.395, 13.99], [0.029, 0.477, 6.233], [0.147, 1.438, 12.176], [1.838, 0.532, 9.828], [0.359, 4.674, 5.594], [6.101, 3.263, 15.088], [9.82, 3.483, 7.616], [5.888, 1.642, 14.954], [0.684, 6.24, 7.804], [6.04, 0.765, 12.496], [0.181, 1.954, 5.582], [3.672, 9.9, 7.886], [0.239, 7.151, 10.278], [10.15, 7.222, 5.605], [4.823, 3.68, 9.562], [7.643, 7.976, 5.683], [10.391, 5.961, 9.215], [6.54, 6.491, 7.481], [8.519, 3.264, 5.313], [1.216, 1.47, 10.958], [1.731, 8.292, 12.349], [5.299, 6.483, 8.493], [2.772, 0.63, 7.284], [9.805, 2.831, 12.098], [5.021, 0.8, 13.733], [7.267, 3.893, 7.536], [9.726, 9.904, 8.754], [3.092, 4.559, 11.915], [4.418, 3.445, 7.985], [9.18, 8.419, 6.11], [9.658, 9.838, 5.434], [4.358, 3.107, 6.414], [4.987, 6.878, 5.402], [2.139, 1.494, 8.512], [9.443, 4.05, 11.095], [1.559, 10.446, 6.442], [2.662, 7.835, 9.78], [0.732, 6.16, 6.174], [6.57, 6.749, 5.893], [5.079, 8.023, 9.161], [3.713, 6.039, 6.065], [9.44, 8.628, 7.729], [3.912, 6.239, 7.669], [4.448, 5.025, 12.616], [3.705, 8.971, 9.267], [2.239, 5.896, 11.532], [8.556, 4.02, 8.49], [9.779, 0.637, 7.678], [7.539, 6.555, 14.113], [5.624, 7.709, 12.939], [2.232, 6.563, 5.672], [8.516, 3.223, 9.927], [5.479, 5.308, 9.645], [4.563, 9.888, 14.322], [5.895, 2.64, 10.108], [6.431, 7.777, 14.359], [7.074, 5.351, 5.242], [8.817, 5.601, 8.814], [2.173, 3.68, 12.978], [9.993, 3.36, 6.005], [0.174, 4.622, 10.175], [9.582, 0.251, 12.242], [3.708, 4.437, 5.717], [0.714, 9.891, 9.453], [3.584, 1.677, 6.326], [8.537, 5.094, 11.874], [7.146, 3.866, 5.911], [3.488, 3.777, 10.514], [3.224, 10.23, 10.275], [8.49, 10.253, 9.72], [1.713, 7.34, 11.013], [5.812, 2.971, 5.681], [5.796, 5.755, 17.855], [0.783, 6.661, 23.705], [7.786, 6.661, 23.697], [4.286, 0.042, 22.227], [6.035, 2.707, 23.327], [7.785, 0.044, 22.229], [6.035, 4.177, 21.935], [9.538, 6.706, 21.742], [9.534, 2.706, 23.334], [9.666, 0.108, 15.261], [8.425, 4.874, 14.916], [4.274, 5.482, 20.127], [9.537, 2.126, 19.607], [6.036, 6.705, 21.742], [9.536, 4.178, 21.943], [1.428, 7.685, 16.471], [5.752, 0.43, 17.816], [8.161, 5.706, 16.724], [5.793, 1.7, 19.409], [7.786, 5.292, 22.224], [7.781, 3.854, 23.755], [8.063, 9.529, 17.545], [0.786, 5.294, 22.23], [7.288, 4.214, 18.045], [4.219, 0.11, 20.006], [3.354, 7.859, 17.446], [9.777, 5.9, 19.266], [4.36, 9.536, 18.19], [1.804, 9.285, 15.141], [9.496, 3.989, 18.423], [2.532, 1.458, 21.745], [2.534, 9.43, 21.944], [4.21, 5.914, 16.456], [0.571, 0.28, 20.075], [5.691, 3.114, 18.084], [0.783, 0.044, 22.23], [6.037, 1.454, 21.744], [5.899, 6.582, 19.657], [2.532, 6.708, 21.746], [1.252, 2.785, 19.084], [4.285, 5.293, 22.226], [3.838, 2.65, 19.737], [4.287, 6.659, 23.7], [2.68, 6.557, 15.24], [9.534, 9.429, 21.938], [4.286, 3.852, 23.753], [2.777, 4.832, 17.611], [6.036, 9.426, 21.938], [2.724, 4.327, 19.51], [0.349, 9.091, 17.521], [7.692, 5.489, 19.855], [0.785, 1.412, 23.705], [7.47, 3.279, 16.098], [9.411, 9.664, 18.976], [2.535, 2.706, 23.33], [7.624, 2.74, 19.565], [7.784, 9.103, 23.755], [0.782, 9.104, 23.756], [7.354, 8.933, 15.029], [4.93, 4.239, 15.572], [2.394, 1.159, 19.602], [2.534, 7.957, 23.331], [4.286, 9.101, 23.754], [0.785, 3.854, 23.758], [8.109, 0.288, 20.069], [7.785, 1.412, 23.704], [2.657, 0.239, 17.871], [4.284, 1.41, 23.699], [2.535, 4.179, 21.941], [9.535, 1.457, 21.748], [6.036, 7.955, 23.327], [9.534, 7.956, 23.328], [7.685, 0.465, 16.082], [3.48, 8.156, 13.89], [1.867, 2.492, 15.587], [10.256, 7.573, 15.164], [9.049, 7.701, 18.998], [0.959, 5.28, 20.129], [5.589, 8.382, 19.193], [6.405, 5.636, 12.246], [10.212, 4.298, 15.114], [0.93, 0.448, 16.381], [5.263, 7.317, 15.414], [0.786, 4.071, 16.847], [3.718, 1.778, 13.651], [0.003, 9.248, 13.742], [8.718, 7.785, 16.565], [1.103, 1.301, 13.498], [6.88, 3.917, 13.8], [9.702, 1.139, 17.912], [0.348, 6.209, 17.547], [7.414, 1.215, 10.905]]}, "structure_after_r2SCAN": {"cell_angstrom": [10.5, 10.5, 29.0], "elements": "Si Si Si Si O Si O O O O O O O O Si O Si O O O O Si Si O Si O Si Si O Si O Si O O Si O O Si Si O Si O O O Si O Si O O O O O O O O Si O O O Si O O O O O O Si O O O Si O O O O Hf Hf Hf O O Hf O Hf O Hf O O Hf O O Hf Hf O O Hf Hf O O Hf Hf O O O O Hf O O Hf O Hf O O Hf O O O O O O O Hf O O O O Hf Hf O O O O O Hf Hf O O O O O O O O Hf Hf Y Tm O O O O O Y O Tm O Tm O Y Tm O O O O Y", "tags": "10110101010010101001100110010000001010010001110011011111001011010101111012222222211112211112212111111122111221212121221211121121221112221212222211111111111111111111", "positions_angstrom": [[2.45, 2.476, 13.79], [0.029, 0.477, 6.233], [0.243, 1.512, 12.133], [1.868, 0.522, 9.823], [0.359, 4.674, 5.594], [6.309, 3.306, 14.631], [9.82, 3.483, 7.616], [6.045, 1.693, 14.579], [0.684, 6.24, 7.804], [6.057, 0.614, 12.237], [0.181, 1.954, 5.582], [3.672, 9.9, 7.886], [0.181, 7.186, 10.215], [10.15, 7.222, 5.605], [4.89, 3.664, 9.527], [7.643, 7.976, 5.683], [10.384, 5.968, 9.179], [6.54, 6.491, 7.481], [8.519, 3.264, 5.313], [1.331, 1.517, 10.939], [1.818, 8.348, 12.075], [5.299, 6.483, 8.493], [2.772, 0.63, 7.284], [9.973, 2.931, 12.094], [5.102, 0.798, 13.504], [7.267, 3.893, 7.536], [9.726, 9.904, 8.754], [3.182, 4.687, 11.793], [4.418, 3.445, 7.985], [9.18, 8.419, 6.11], [9.658, 9.838, 5.434], [4.358, 3.107, 6.414], [4.987, 6.878, 5.402], [2.139, 1.494, 8.512], [9.583, 4.104, 11.078], [1.559, 10.446, 6.442], [2.588, 7.834, 9.526], [0.732, 6.16, 6.174], [6.57, 6.749, 5.893], [5.073, 8.003, 9.184], [3.713, 6.039, 6.065], [9.44, 8.628, 7.729], [3.912, 6.239, 7.669], [4.503, 5.333, 12.417], [3.704, 8.958, 9.223], [2.246, 5.921, 11.302], [8.556, 4.02, 8.49], [9.779, 0.637, 7.678], [7.608, 6.63, 13.746], [5.779, 7.876, 12.527], [2.232, 6.563, 5.672], [8.56, 3.302, 9.973], [5.548, 5.297, 9.608], [4.63, 9.948, 14.208], [5.99, 2.65, 10.028], [6.569, 7.897, 13.954], [7.074, 5.351, 5.242], [8.817, 5.601, 8.814], [2.323, 3.809, 12.875], [9.993, 3.36, 6.005], [0.254, 4.632, 10.079], [9.635, 0.376, 12.069], [3.708, 4.437, 5.717], [0.703, 9.918, 9.471], [3.584, 1.677, 6.326], [8.816, 5.203, 11.943], [7.146, 3.866, 5.911], [3.581, 3.785, 10.482], [3.235, 10.18, 10.267], [8.467, 10.179, 9.691], [1.715, 7.356, 10.808], [5.812, 2.971, 5.681], [6.048, 5.806, 17.313], [1.045, 6.723, 23.136], [8.048, 6.723, 23.129], [4.548, 0.104, 21.658], [6.297, 2.769, 22.759], [8.047, 0.106, 21.66], [6.297, 4.239, 21.366], [9.799, 6.768, 21.173], [9.796, 2.768, 22.766], [9.825, 0.005, 14.845], [8.694, 4.897, 14.296], [4.536, 5.533, 19.569], [9.762, 2.166, 19.062], [6.298, 6.767, 21.173], [9.798, 4.239, 21.375], [1.611, 7.686, 16.042], [6.005, 0.471, 17.264], [8.413, 5.69, 16.167], [6.03, 1.756, 18.838], [8.048, 5.354, 21.656], [8.043, 3.916, 23.186], [8.277, 9.569, 17.092], [1.048, 5.356, 21.662], [7.534, 4.266, 17.481], [4.458, 0.15, 19.428], [3.51, 7.89, 16.964], [9.985, 5.95, 18.802], [4.586, 9.591, 17.586], [1.911, 9.246, 14.677], [9.727, 4.041, 17.949], [2.794, 1.52, 21.176], [2.796, 9.492, 21.375], [4.405, 5.943, 15.979], [0.828, 0.33, 19.521], [5.942, 3.144, 17.483], [1.045, 0.106, 21.662], [6.299, 1.516, 21.176], [6.148, 6.65, 19.098], [2.793, 6.77, 21.178], [1.492, 2.839, 18.555], [4.547, 5.355, 21.657], [4.095, 2.697, 19.175], [4.549, 6.721, 23.132], [2.845, 6.566, 14.789], [9.796, 9.491, 21.37], [4.548, 3.914, 23.184], [2.992, 4.913, 17.13], [6.298, 9.488, 21.369], [2.975, 4.375, 19.005], [0.546, 9.114, 17.048], [7.919, 5.521, 19.329], [1.046, 1.474, 23.137], [7.73, 3.305, 15.542], [9.639, 9.678, 18.481], [2.797, 2.768, 22.762], [7.849, 2.78, 18.998], [8.046, 9.165, 23.186], [1.044, 9.166, 23.187], [7.52, 9.033, 14.586], [5.144, 4.298, 15.09], [2.644, 1.21, 19.03], [2.796, 8.018, 22.763], [4.548, 9.163, 23.186], [1.047, 3.916, 23.189], [8.351, 0.355, 19.538], [8.047, 1.473, 23.136], [2.875, 0.266, 17.315], [4.546, 1.472, 23.131], [2.797, 4.241, 21.373], [9.796, 1.519, 21.179], [6.297, 8.017, 22.759], [9.796, 8.017, 22.759], [7.923, 0.557, 15.689], [3.623, 8.196, 13.534], [2.166, 2.556, 15.385], [10.39, 7.467, 14.704], [9.21, 7.729, 18.502], [1.21, 5.332, 19.587], [5.793, 8.431, 18.607], [6.491, 5.754, 11.935], [10.417, 4.232, 14.682], [1.123, 0.463, 15.858], [5.394, 7.432, 14.992], [0.966, 4.125, 16.452], [3.831, 1.798, 13.298], [0.043, 9.127, 13.349], [8.86, 7.792, 16.093], [1.214, 1.399, 13.441], [7.004, 3.913, 13.278], [9.915, 1.192, 17.362], [0.537, 6.256, 17.094], [7.501, 1.204, 10.845]]}, "notes_on_the_results": {"known_limit": "Where our DFT code holds a lanthanide's 4f shell in the core, it uses pslibrary's PAW files with an added f projector. That projector was set by agreement with VASP, so a repeat in VASP isn't wholly independent. "}, "run_times": ["melt and quench of 2 cells with the learned potential PET-MAD, 64 runs (164 atoms): 2,358 to 5,002 s each on 4 vCPUs (AMD EPYC, Intel Xeon).", "r²SCAN relaxation in our DFT code, 128 runs (164 atoms): 153 to 1,364 s each on 16 vCPUs (AMD EPYC, Intel Xeon).", "HSE06 single point in our DFT code, 4 runs (164 atoms): 832 to 1,126 s each on 16 vCPUs (AMD EPYC, Intel Xeon)."]}